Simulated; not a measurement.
{"formula": "TiRhCu", "space_group": "C2/c", "property": "relaxed structure and formation energy", "method": {"name": "r²SCAN", "program": "dft", "known_error": "On alloys and other crystals with few anions or none in our tests, it missed measured formation enthalpies by 0.05 eV per atom and volumes by 1.5% on average. Its competing phases and elements may have used any of our builds. Put on one zero, their energies agreed within 0.13 meV per atom in nine of ten, but about one magnetic run in fifty ended in another state."}, "notes": ["A learned potential took the relaxation's first steps, and DFT finished it. No distortion of lower symmetry was looked for, except any that an order of spins or orbitals brings, so the crystal may be unstable against one.", "The hull is built from a list of measured and predicted phases of these elements, in the same method. Most of those were relaxed by a learned potential and then loosely by DFT, which in a few left the potential's cell as it was.", "In our tests the cohesive energies of 22 transition metals missed by 0.4 eV per atom on average, and a compound carries its elements' errors in proportion.", "The states at the Fermi level are averaged over about 0.1 eV.", "The formation energy is relative to ω-Ti (lower in r²SCAN than its usual form), fcc Rh and fcc Cu.", "Our list of phases has no other structure of this formula, so none was compared."], "values": {"formation_energy_eV_per_atom": -0.504, "energy_above_hull_meV_per_atom": 44, "cohesive_energy_eV_per_atom": 5.18, "band_gap_eV": 0.0, "states_at_fermi_level_per_eV_per_atom": 0.43, "unenhanced_sommerfeld_coefficient_mJ_per_K2_per_mol_of_atoms": 1.01, "density_g_per_cm3": 8.58, "volume_Å3_per_atom": 13.83, "magnetic_order": "none", "dimensions_of_bonding": 3, "is_polar": false, "nearest_neighbours_Å": {"Ti–Rh": 2.51, "Cu–Cu": 2.52}, "neighbours": {"Ti": "5 Rh (2 at 2.51, 1 at 2.61 and 2 at 2.71 Å), 5 Cu (1 at 2.61, 2 at 2.71 and 2 at 2.74 Å) and 2 Ti at 3.02 Å", "Rh": "5 Ti (2 at 2.51, 1 at 2.61 and 2 at 2.71 Å), 5 Cu (1 at 2.65, 2 at 2.69 and 2 at 3.02 Å) and 2 Rh at 2.74 Å", "Cu": "2 Cu at 2.52 Å, 5 Ti (1 at 2.61, 2 at 2.71 and 2 at 2.74 Å) and 5 Rh (1 at 2.65, 2 at 2.69 and 2 at 3.02 Å)"}, "lowest_mixture_of_other_formulas": [{"formula": "TiRhCu2", "space_group": "I4/mmm", "share_of_atoms": 0.667, "formation_energy_eV_per_atom": -0.415, "structure_is_from": "Alexandria"}, {"formula": "TiRh", "space_group": "Cmcm", "share_of_atoms": 0.333, "formation_energy_eV_per_atom": -0.814, "structure_is_by_analogy": true}], "energy_above_that_mixture_meV_per_atom": 44}, "structure": {"cell": {"a": 4.725, "b": 7.876, "c": 4.786, "beta": 111.24}, "sites": [["Ti", "4e", 0, 0.117, 0.25], ["Rh", "4e", 0, 0.7855, 0.25], ["Cu", "4e", 0, 0.4489, 0.25]], "relaxed_in": "r²SCAN", "before_relaxation": {"source": "a calculated one from the Alexandria database", "space_group": "C2/c", "cell": {"a": 4.755, "b": 7.966, "c": 4.821, "beta": 110.85}, "sites": [["Ti", "4e", 0, 0.1156, 0.25], ["Rh", "4e", 0, 0.7836, 0.25], ["Cu", "4e", 0, 0.4465, 0.25]]}}, "notes_on_the_results": {"notes": ["No lower state came from starting with parallel or opposed spins."]}, "run_times": {"relaxation_and_ground_state": ["The learned potential PET-MAD, first guess at the structure, which DFT may not use (6 atoms): 13 s on 4 vCPUs (AMD EPYC).", "r²SCAN single point, 8 runs (6 atoms): from 9 s (96 k-points, spin-polarised) to 22 s (448 k-points, spin-polarised, light settings) on 4 vCPUs (AMD EPYC), summing to 1.9 min.", "r²SCAN single point, 4 runs (12 atoms, spin-polarised, light settings): from 16 s (224 k-points) to 34 s (256 k-points) on 16 vCPUs (Intel Xeon), summing to 1.7 min.", "r²SCAN relaxation (6 atoms, 8×8×8 k-mesh, 7 steps): 12 s on 16 vCPUs (Intel Xeon).", "r²SCAN single point with band energies (6 atoms, 525 k-points, bands at 708 k-points): 14 s on 16 vCPUs (Intel Xeon).", "Together these used 42 vCPU-minutes."]}}